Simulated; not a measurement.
{"formula": "Y2Ni3PtGe4", "space_group": "P-4m2", "property": "magnetic ground state among collinear orders", "method": {"name": "r²SCAN", "program": "dft", "known_error": "On metals of V to Ni other than oxides and halides in our tests, it told rightly whether a magnet has a net moment or is an antiferromagnet in 82 of 96, made strong magnets' net moments 14% too large on average, and gave moments to 13 of 22 that have no magnetic order. Its competing phases and elements may have used any of our builds. Put on one zero, their energies agreed within 0.13 meV per atom in nine of ten, but about one magnetic run in fifty ended in another state."}, "notes": ["The moments are spins alone, and a site's is that within a sphere whose radius is about 0.4 of its atom's shortest bond.", "A label such as Ni1 counts that element's sites, in the structure's order.", "The values with spin–orbit coupling rest on a further run, with no atom moved and the spins started along c. All the others leave it out.", "Moments that are too large can reverse the polarisation's sign, as they do in iron.", "In our tests r²SCAN made most magnetic metals' net moments too large, a few by over half. A weak moment can be several times too large, and even a large one may not be real."], "caution": "Some of these results are doubtful; see the notes after them.", "structure": {"cell": {"a": 4.068, "c": 9.845}, "sites": [["Y", "2g", 0, 0.5, 0.2558], ["Ni", "1a", 0, 0, 0], ["Ni", "2g", 0, 0.5, 0.6206], ["Pt", "1b", 0.5, 0.5, 0], ["Ge", "1c", 0.5, 0.5, 0.5], ["Ge", "1d", 0, 0, 0.5], ["Ge", "2g", 0, 0.5, 0.855]], "relaxed_in": "r²SCAN", "starting_structure": "a calculated one from the Alexandria database"}, "values": {"magnetic_order": "ferromagnetic", "kind_of_order_is_decided_in_this_method": false, "net_moment_μB_per_formula_unit": 0.78, "magnetisation_T": 0.056, "site_moments_μB": {"Ni1": 0.58, "Pt": 0.14}, "spin_polarisation_at_fermi_level_percent": -7, "with_spin_orbit": {"sizes_of_spin_moments_μB": {"Ni": {"from": 0.0, "to": 0.6}}, "net_spin_moment_μB_per_formula_unit": 0.78}, "without_it_on_the_same_k_points": {"sizes_of_spin_moments_μB": {"Ni": {"from": 0.01, "to": 0.6}}, "net_spin_moment_μB_per_formula_unit": 0.79}, "list_of_orders": [{"order": "spins opposed in none of the Ni1–Ni1 pairs at 4.07 Å and all at 9.84 Å", "energy_meV_per_magnetic_atom": -0.1}, {"order": "parallel spins", "energy_meV_per_magnetic_atom": 0}, {"order": "spins opposed in none of the Ni1–Ni1 pairs at 4.07 Å and half at 9.84 Å", "energy_meV_per_magnetic_atom": 1.2}, {"order": "spins opposed in all of the Ni1–Ni1 pairs at 4.07 Å and all at 9.84 Å", "energy_meV_per_magnetic_atom": 11.6}]}, "ground_state": {"method": "r²SCAN", "program": "dft", "energy_above_hull_meV_per_atom": 3}, "notes_on_the_results": {"notes": ["By their coarse meshes of k-points, the list's energies can be several meV off.", "The polarisation is averaged over about 0.1 eV, and is negative since it favours the minority spin.", "The magnetic order is undecided, since the lowest states are too close to rank with confidence. One of them has opposed spins and no net moment, and the values are for another.", "This is the lowest state found from nine collinear starts. The list's distances and energies, per magnetic atom, are from rougher runs with fewer k-points, on the structure relaxed from parallel spins. With the full k-points, and relaxed only where that promised a gain, the best other state lies 1.3 meV per magnetic atom higher. The list leaves out further states, from +14.0 up. The atoms that count as magnetic here are 1/3 of the Ni."]}}